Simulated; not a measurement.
{"material": "amorphous SiO₂/largely crystalline HfO₂ with an oxide layer of 75% Sn and 25% Y", "family": "dipole layers between amorphous silica and largely crystalline hafnia", "design": {"dopant": "Sn", "codopant": "Y", "share": 25}, "added_cations_1e14_per_cm2": {"Sn": 5.44, "Y": 1.81}, "method": "Learned potentials made this structure. NEP89 quenched the two films, and PET-MAD relaxed them, and then, with every mass set to 25 u, melted the middle of the stack at 5000 K, held it at 3200 K for 4.5 ps, cooled it to 1400 K in 9 ps and then to 100 K, and relaxed it. r²SCAN at 500 eV (PAW, Γ point, dipole correction) then relaxed it for up to 12 steps, towards 0.12 eV/Å. Atoms tagged 0 stayed where the potentials put them, and those tagged 2 moved as one body. The undoped stacks' and crystalline oxides' values were calculated beforehand in the DFT code, with the same PAW files. A threshold shift is the vacuum step of a blank, which is the same stack with a layer of HfO₂, less this stack's.", "check_against_measurements": "This method missed its check: for six elements, differences between mean shifts were 0.32 V off, where 0.25 was allowed and predicting no change gives 0.44. That supports a large change's direction, and not its size. The other quantities are unchecked. No measured shift was compared for Sn. Measured with Y alone, in other stacks: −0.14 V for 0.1 nm of its oxide, and −0.22 V for 0.7 nm (Zheng et al., IEEE Transactions on Electron Devices, 2022).", "limits": "There is no silicon channel, gate metal or fixed charge, and the layer was put at the interface by hand. The potentials have no explicit long-range electrostatics. PET-MAD's energies favour large dipoles more than r²SCAN's do, so it probably exaggerates differences between layers. The slab's free faces can set its gap. The melt's height is fixed by an assumed volume for each oxide, which the added thickness mostly repeats.", "note": "This is one small glass. Its step scatters from glass to glass by 0.6 to 1.2 V, depending on the layer, so only the mean of many is a prediction. A state's shares are as the DFT code divides it among the atoms, and another division would give other shares.", "zero_of_the_shifts": "The blank only adds HfO₂ to HfO₂, which should shift nothing, yet its vacuum step lies 0.26 ± 0.05 V from that of the stack with no layer, for an unknown cause. So the zero of these shifts is unsure by about that much, and those from the blank were mostly more negative than the measured ones. This layer's mean shift is negative from the blank and positive from the stack with no layer, so the calculation doesn't show which way it moves a threshold.", "threshold_shift_of_all_cells_V": {"mean": -0.056, "standard_error": 0.067, "cells": 123, "mean_from_the_stack_with_no_layer": 0.187}, "r2SCAN": {"vacuum_step_hafnia_less_silica_eV": -1.153, "slab_gap_eV": 2.87, "highest_filled_state_shares": {"Si": 0.0, "O": 0.96, "Hf": 0.04, "Sn": 0.0, "Y": 0.0}, "lowest_empty_state_shares": {"Si": 0.01, "O": 0.61, "Hf": 0.03, "Sn": 0.33, "Y": 0.01}, "threshold_shift_V": -0.868, "largest_force_left_eV_per_angstrom": 0.933, "dopants": {"Sn": {"effective_coordination_number": 4.67, "oxygen_bond_angstrom": 2.014, "share_of_its_oxygens_on_Si": 0.2, "share_of_its_oxygens_on_Hf": 0.6}, "Y": {"effective_coordination_number": 5.48, "oxygen_bond_angstrom": 2.298, "share_of_its_oxygens_on_Si": 0.08, "share_of_its_oxygens_on_Hf": 0.83}}, "Si_O_Si_bridges": 46, "oxygens_on_one_Si": 4, "O_O_bonds": 0}, "structure_from_the_learned_potentials": {"cell_angstrom": [10.5, 10.5, 29.0], "elements": "Si O O Si O O Si O O O O O O O O O O O Si Si O Si O O O O Si Si O O Si O O Si Si O Si O Si Si O O O O Si Si O O O O O O O Si Si O O O Si Si Si O O Si O O O Si O O O Si O Hf Hf O Hf O O O Hf O O Hf O O O O O O Hf Hf Hf O O O O Hf O Hf Hf O O Hf Hf O O Hf O Hf Hf O Hf O Hf O Hf O O O O O Hf O O Hf O O O Hf O O O O O O O O O O O Hf O Hf O O Sn O O O Y O O O Sn O Sn O Y Sn O Sn O O O Sn O", "tags": "11011001011100100110111101100100010001010000011110010010001101101000101011122212211221222112121122221112122112222112111122112212112121122122111211111111111111111111111", "positions_angstrom": [[4.05, 9.863, 11.365], [3.507, 6.87, 9.543], [6.627, 9.704, 5.301], [9.361, 1.784, 11.861], [7.493, 6.553, 12.236], [6.718, 4.893, 7.495], [4.509, 2.993, 8.208], [5.892, 2.911, 9.051], [7.6, 8.615, 7.593], [1.065, 9.704, 10.106], [5.178, 5.891, 11.266], [6.873, 9.959, 9.824], [5.556, 5.339, 5.158], [1.045, 4.351, 5.819], [4.007, 9.807, 9.756], [8.348, 3.036, 8.158], [1.243, 9.675, 5.432], [7.372, 4.809, 10.089], [1.03, 5.95, 11.138], [0.204, 8.68, 6.208], [4.188, 8.295, 11.774], [6.874, 10.434, 11.384], [2.694, 0.039, 11.941], [0.042, 5.729, 12.412], [4.457, 6.346, 7.277], [7.886, 1.172, 11.544], [3.862, 6.84, 11.122], [7.862, 9.688, 6.378], [9.864, 2.401, 6.121], [1.138, 4.548, 10.324], [4.021, 10.445, 8.318], [7.293, 3.114, 5.71], [2.915, 6.08, 5.185], [0.731, 3.067, 9.809], [3.371, 5.82, 8.34], [4.822, 3.277, 6.629], [7.117, 3.914, 8.739], [9.806, 2.729, 10.583], [1.555, 5.878, 6.074], [6.745, 6.124, 10.849], [3.652, 4.265, 8.758], [3.831, 10.454, 5.197], [1.917, 5.953, 7.655], [3.85, 1.557, 8.407], [6.113, 4.17, 6.156], [1.356, 0.438, 11.101], [6.835, 7.328, 9.767], [1.586, 2.114, 14.595], [5.329, 0.261, 11.796], [1.891, 1.73, 6.05], [5.171, 9.845, 7.336], [1.682, 1.841, 10.328], [8.015, 0.734, 6.866], [0.844, 2.901, 6.555], [7.602, 7.9, 13.212], [9.223, 9.119, 5.7], [2.683, 10.059, 7.482], [0.941, 3.118, 8.168], [0.176, 8.558, 9.411], [7.594, 8.64, 9.211], [2.395, 0.167, 5.995], [2.491, 6.288, 11.771], [7.292, 9.208, 12.325], [8.362, 2.306, 6.687], [9.108, 8.685, 9.774], [4.749, 7.971, 5.278], [0.517, 7.113, 5.817], [4.431, 6.442, 5.663], [0.599, 7.117, 10.066], [0.293, 8.938, 7.816], [9.266, 2.496, 13.306], [5.069, 9.499, 5.737], [10.447, 0.361, 20.15], [6.588, 2.126, 19.662], [9.231, 0.328, 18.343], [3.807, 9.127, 22.023], [4.925, 7.379, 22.312], [6.29, 0.376, 23.784], [5.244, 7.438, 20.227], [3.806, 5.632, 22.023], [4.922, 0.378, 22.309], [2.639, 5.854, 17.984], [9.876, 3.442, 16.265], [7.588, 9.121, 23.412], [3.807, 2.13, 22.021], [10.476, 7.347, 20.115], [9.058, 5.625, 22.023], [6.334, 2.122, 21.825], [8.732, 0.372, 23.834], [7.306, 3.303, 15.252], [5.729, 2.055, 15.976], [2.34, 9.126, 23.416], [1.267, 5.645, 19.691], [3.483, 3.879, 23.835], [2.481, 7.339, 19.992], [5.194, 3.834, 20.118], [8.732, 3.87, 23.833], [4.922, 3.88, 22.309], [8.737, 7.373, 23.84], [7.585, 2.121, 23.41], [3.932, 0.277, 18.389], [7.205, 0.738, 15.43], [2.537, 0.37, 20.046], [2.337, 2.128, 23.411], [6.688, 9.09, 19.705], [1.041, 3.878, 23.785], [9.059, 9.121, 22.023], [3.942, 7.459, 18.549], [7.732, 7.329, 19.656], [10.176, 7.373, 22.315], [10.172, 3.873, 22.31], [1.088, 9.116, 21.832], [7.587, 5.622, 23.412], [2.44, 1.629, 17.851], [1.331, 9.109, 19.726], [3.489, 7.38, 23.842], [1.43, 2.029, 19.803], [0.941, 6.819, 15.534], [7.768, 0.34, 19.838], [7.915, 2.126, 18.023], [6.336, 9.119, 21.828], [6.295, 7.373, 23.786], [4.011, 4.056, 18.27], [2.48, 3.822, 19.598], [6.291, 3.876, 23.784], [2.337, 5.628, 23.415], [4.687, 2.242, 14.336], [1.084, 2.122, 21.827], [7.757, 3.868, 19.939], [9.229, 3.812, 18.474], [6.335, 5.623, 21.827], [5.33, 9.031, 18.221], [1.085, 5.622, 21.83], [10.46, 3.885, 20.204], [0.006, 2.139, 18.375], [3.483, 0.379, 23.834], [9.057, 2.12, 22.02], [7.733, 5.311, 17.861], [1.046, 7.372, 23.79], [1.041, 0.378, 23.785], [2.764, 9.139, 18.216], [6.604, 5.608, 19.753], [5.21, 4.265, 16.288], [10.173, 0.372, 22.31], [10.004, 0.769, 16.266], [5.14, 5.715, 18.407], [8.831, 1.995, 15.163], [2.62, 3.844, 16.479], [10.492, 9.204, 18.203], [4.134, 7.386, 16.407], [6.216, 9.245, 16.125], [0.019, 0.636, 11.987], [3.101, 5.22, 14.144], [7.884, 9.258, 17.74], [2.74, 6.078, 15.91], [5.139, 2.275, 18.086], [1.034, 2.237, 16.509], [6.639, 7.823, 14.51], [9.29, 7.364, 18.087], [3.12, 3.319, 14.521], [4.741, 0.331, 16.459], [7.014, 5.103, 16.003], [10.416, 5.474, 18.203], [5.229, 0.42, 20.052], [9.167, 8.077, 13.629], [10.097, 6.463, 14.168], [8.652, 6.067, 15.5]]}, "structure_after_r2SCAN": {"cell_angstrom": [10.5, 10.5, 29.0], "elements": "Si O O Si O O Si O O O O O O O O O O O Si Si O Si O O O O Si Si O O Si O O Si Si O Si O Si Si O O O O Si Si O O O O O O O Si Si O O O Si Si Si O O Si O O O Si O O O Si O Hf Hf O Hf O O O Hf O O Hf O O O O O O Hf Hf Hf O O O O Hf O Hf Hf O O Hf Hf O O Hf O Hf Hf O Hf O Hf O Hf O O O O O Hf O O Hf O O O Hf O O O O O O O O O O O Hf O Hf O O Sn O O O Y O O O Sn O Sn O Y Sn O Sn O O O Sn O", "tags": "11011001011100100110111101100100010001010000011110010010001101101000101011122212211221222112121122221112122112222112111122112212112121122122111211111111111111111111111", "positions_angstrom": [[4.059, 9.825, 11.363], [3.534, 6.857, 9.553], [6.627, 9.704, 5.301], [9.412, 1.786, 11.759], [7.601, 6.618, 12.092], [6.718, 4.893, 7.495], [4.509, 2.993, 8.208], [5.886, 2.926, 9.063], [7.6, 8.615, 7.593], [1.078, 9.616, 10.127], [5.238, 5.848, 11.206], [6.966, 9.914, 9.938], [5.556, 5.339, 5.158], [1.045, 4.351, 5.819], [4.047, 9.8, 9.754], [8.348, 3.036, 8.158], [1.243, 9.675, 5.432], [7.432, 4.806, 10.066], [1.054, 5.863, 11.051], [0.204, 8.68, 6.208], [4.182, 8.253, 11.774], [6.891, 10.44, 11.475], [2.692, -0.03, 11.938], [0.113, 5.739, 12.364], [4.457, 6.346, 7.277], [7.893, 1.178, 11.675], [3.903, 6.782, 11.134], [7.862, 9.688, 6.378], [9.864, 2.401, 6.121], [1.107, 4.428, 10.33], [4.021, 10.445, 8.318], [7.293, 3.114, 5.71], [2.915, 6.08, 5.185], [0.735, 2.964, 9.767], [3.371, 5.82, 8.34], [4.822, 3.277, 6.629], [7.117, 3.914, 8.739], [9.772, 2.535, 10.346], [1.555, 5.878, 6.074], [6.785, 6.121, 10.777], [3.652, 4.265, 8.758], [3.831, 10.454, 5.197], [1.917, 5.953, 7.655], [3.85, 1.557, 8.407], [6.113, 4.17, 6.156], [1.357, 0.373, 11.098], [6.792, 7.315, 9.688], [2.227, 2.86, 13.998], [5.325, 0.236, 11.818], [1.891, 1.73, 6.05], [5.171, 9.845, 7.336], [1.704, 1.76, 10.304], [8.015, 0.734, 6.866], [0.844, 2.901, 6.555], [7.908, 7.9, 13.046], [9.223, 9.119, 5.7], [2.683, 10.059, 7.482], [0.941, 3.118, 8.168], [0.196, 8.494, 9.394], [7.614, 8.614, 9.208], [2.395, 0.167, 5.995], [2.53, 6.128, 11.707], [7.226, 9.278, 12.568], [8.362, 2.306, 6.687], [9.125, 8.562, 9.771], [4.749, 7.971, 5.278], [0.517, 7.113, 5.817], [4.431, 6.442, 5.663], [0.653, 7.03, 9.974], [0.293, 8.938, 7.816], [9.588, 2.814, 12.97], [5.069, 9.499, 5.737], [11.189, 0.999, 19.626], [7.333, 2.753, 19.154], [9.969, 0.948, 17.829], [4.572, 9.77, 21.517], [5.689, 8.021, 21.806], [7.054, 1.018, 23.278], [5.982, 8.108, 19.724], [4.57, 6.275, 21.517], [5.687, 1.02, 21.803], [3.39, 6.511, 17.476], [10.575, 4.119, 15.753], [8.353, 9.764, 22.906], [4.572, 2.772, 21.515], [11.218, 7.993, 19.618], [9.822, 6.267, 21.517], [7.098, 2.764, 21.319], [9.497, 1.014, 23.328], [7.921, 4.039, 14.87], [6.309, 2.722, 15.482], [3.104, 9.768, 22.91], [1.994, 6.286, 19.195], [4.248, 4.522, 23.329], [3.213, 7.971, 19.509], [5.942, 4.497, 19.586], [9.497, 4.512, 23.327], [5.687, 4.523, 21.803], [9.502, 8.016, 23.334], [8.349, 2.763, 22.904], [4.624, 0.94, 17.904], [7.782, 1.388, 15.037], [3.272, 1.046, 19.539], [3.101, 2.77, 22.905], [7.416, 9.748, 19.194], [1.805, 4.521, 23.279], [9.824, 9.764, 21.517], [4.661, 8.131, 18.085], [8.45, 7.971, 19.154], [10.941, 8.016, 21.809], [10.937, 4.515, 21.804], [1.852, 9.759, 21.326], [8.352, 6.265, 22.906], [3.107, 2.246, 17.301], [2.037, 9.746, 19.223], [4.253, 8.023, 23.336], [2.141, 2.686, 19.274], [1.774, 7.571, 14.9], [8.512, 0.993, 19.329], [8.644, 2.768, 17.475], [7.1, 9.762, 21.322], [7.06, 8.016, 23.28], [4.765, 4.723, 17.795], [3.202, 4.462, 19.073], [7.055, 4.519, 23.278], [3.101, 6.271, 22.909], [5.303, 2.941, 13.825], [1.848, 2.764, 21.321], [8.509, 4.465, 19.484], [9.951, 4.458, 17.991], [7.1, 6.266, 21.321], [6.026, 9.717, 17.73], [1.85, 6.264, 21.324], [11.207, 4.521, 19.701], [0.713, 2.797, 17.856], [4.248, 1.022, 23.328], [9.821, 2.763, 21.514], [8.367, 5.857, 17.438], [1.81, 8.015, 23.284], [1.806, 1.02, 23.279], [3.461, 9.783, 17.742], [7.339, 6.246, 19.264], [5.831, 4.901, 15.89], [10.938, 1.015, 21.804], [10.698, 1.414, 15.785], [5.879, 6.409, 17.902], [9.383, 2.664, 14.903], [3.233, 4.516, 15.918], [11.197, 9.821, 17.691], [4.843, 8.144, 15.94], [6.79, 9.855, 15.66], [0.011, 0.586, 11.963], [4.19, 5.988, 13.747], [8.561, 9.901, 17.23], [3.508, 6.781, 15.443], [5.826, 2.884, 17.6], [1.727, 2.899, 15.949], [7.177, 7.643, 14.509], [9.969, 7.995, 17.588], [3.759, 4.072, 13.965], [5.353, 0.955, 15.932], [7.609, 5.884, 15.563], [11.139, 6.114, 17.722], [5.974, 1.063, 19.561], [9.496, 8.222, 13.115], [10.718, 6.89, 13.953], [9.518, 6.69, 15.426]]}, "run_times": ["melt and quench of 2 cells with the learned potential PET-MAD, 64 runs (167 atoms): 2,192 to 5,399 s each on 4 vCPUs (AMD EPYC, Intel Xeon).", "r²SCAN relaxation, 127 runs (167 atoms): 117 to 1,279 s each on 16 vCPUs (AMD EPYC, Intel Xeon).", "HSE06 single point, 4 runs (167 atoms): 496 to 995 s each on 16 vCPUs (AMD EPYC, Intel Xeon)."]}